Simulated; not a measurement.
{"title": "Selective deposition: binding and first reactions of MoO₂Cl₂ [dichlorodioxomolybdenum] on Si(110), with one H on each top Si atom", "notation": "A star marks what is bound to the surface. ·H marks a molecule or ligand that has taken up a hydrogen.", "series": [{"series": "Selective deposition: MoO₂Cl₂ [dichlorodioxomolybdenum] on each surface", "what_changes": "the surface"}, {"series": "Selective deposition: each precursor on Si(110), with one H on each top Si atom", "what_changes": "the precursor"}], "method": {"slab": "The slab was cut from the bulk crystal, with 5 atomic layers and an H-capped back. The lowest layer and its H are held. For this record DFT relaxed all but the 24 held atoms of the slab's 84 (Si₆₀H₂₄), in a periodic cell of 11.53 by 10.87 Å at 90° (1.25 nm²) that is 27.5 Å high.", "dft": "Plane-wave PAW DFT, with a cutoff of 540 eV (around which the plane waves fade out), a 2×2 mesh of k-points shifted from Γ by 0.5 and 0.5 of a step, Gaussian smearing of 0.01 eV and a dipole correction. Each gas is one molecule in a box, at the same cutoff. Structures were converged on r²SCAN+rVV10's own forces, to 0.03 eV/Å unless a doubt says otherwise, by our optimiser, in which a learned potential only chooses the next point. Each energy is then a single point with a search for lower electronic states, magnetic ones included. The values in HSE06-D3(BJ), optB88-vdW and rev-vdW-DF2 are such single points on r²SCAN+rVV10's structures, and not those methods' own minima or saddles. ωB97M-V was run only where r²SCAN+rVV10 gives the slab a gap of over 1.2 eV in all the states concerned.", "search_for_poses": "Poses of the whole molecule were proposed by the learned potential PET-MAD-S 1.6.0 and another learned potential, from 208 starts and by brief heating. DFT relaxed 6 of the lowest. The bound state is the lowest that stayed whole, of those and of the reactions' own starts, and a lower one may exist.", "search_for_reactions": "The sorts of reaction were chosen by rule, from the molecule's groups and the face's sites. Each was searched with the potential PET-MAD (PET-MAD-S 1.6, learned from r²SCAN without spin), with D3(BJ) added, from many docked starts at a few sites of each kind and from the lowest poses, by climbing from half-made bonds and by driving them. A second search with a learned potential proposed further paths. DFT followed the likeliest paths of the likeliest sorts, going by their tops and by how firmly their products are held. A product is its own path's, and a lower one may lie at another site. A saddle has a negative curvature in DFT, and was followed down on both sides. No barrier was searched for between the gas, the bound state and a path's own start. A lower path, or another reaction altogether, may exist.", "warnings": "The optimiser's points go through the program's interface for dynamics, which can warn of a trajectory's energy whenever the search jumps to an unrelated structure. A real change of electronic state at a given structure shows against its single point, and is then listed as a doubt.", "states": "All of these are r²SCAN+rVV10's, unless a key names another method. An atom's number is its place in the cell, and a bonded neighbour is any atom within about 1.3 times the sum of the covalent radii, which at a saddle can be a mere contact. Energies count from the surface before the step, with any arriving gas far away. An imaginary wavenumber is from DFT's curvature along a direction that the optimiser's model gave, so its size is a lower limit. Bader's charges are left out where their basins were doubtful, and on a slab with covalent bonds between like atoms, where their signs can mislead. Löwdin's are on another scale, and are too positive by the electrons that their orbitals miss, as their mean shows. A slab's gap and edges are those of the whole thin slab at its k-points, surface states and underside included, so they aren't the material's own. Those points omit Γ, so they can overstate even the slab's gap, and serve only to compare states. Where a molecule has no bound empty level, its LUMO is a state of its box. The dipole is the whole cell's, and is positive where its positive end is on top. Lists of vibrations hold the other atoms still, and so can give a smaller imaginary one. Positions are those of the molecule and the atoms that hold it, with the vacuum along +z."}, "known_errors": ["This method's transition states missed our check against measurements: r²SCAN+rVV10 put 18 of 19, mostly of small molecules on silicon and metals, lower against the gas than experiments do, and was off by 0.38 eV on average (76% of their mean size, or 3.7 decades in a rate at 250 °C), and rev-vdW-DF2 by 0.30 eV (59%). A second check judged r²SCAN+rVV10's mean errors by pass marks that we fixed beforehand. Its measurements are mostly of small molecules, and its desorptions mostly of weakly bound ones, near 200 K. The 55 free-energy barriers to desorption from metals were 22% off, mostly too high, which passes, but is no better than guessing one value for all (rev-vdW-DF2 was 30% off, mostly too low, and misses). Without Au and Ag r²SCAN+rVV10's error is 32%, which would miss. The 31 on bare oxides and graphite were 18% off, which passes (rev-vdW-DF2 was 29% off, and misses). The 20 prefactors of desorption were 1.5 decades off, mostly too high, which only just passes, but is no better than guessing one value for all. The 16 free-energy barriers to a first reaction on metals were 26% off, mostly too low, which misses (rev-vdW-DF2 was 26% off, mostly too low, and misses). The 14 free-energy barriers to a layer's decomposition on metals were 51% off, mostly too high, which misses, and is no better than guessing one value for all (rev-vdW-DF2 was 50% off, and misses). The worst was four times too high, in a perfect layer that left its fragments no free site, and 3 more layers gave no value. The 10 chances that a precursor reacts at a collision were 4.2 decades off, too high in 8, which misses, and is no better than guessing one value for all (rev-vdW-DF2 was 4.0 decades off, too high in 8, and misses). About half of those references are our estimates from the dose that saturates a face, whereas the calculation is for its best site. The 12 chances that H₂ or CH₄ reacts at a collision with a metal were 1.6 decades off, too high in 12, which passes (rev-vdW-DF2 was 1.0 decades off, too high in 10, and passes). The 43 full layers' densities were 27% off, which misses. On metals the outcome was right for 42 of 43 molecules that react on heating, and 18 of 27 that leave whole, which misses. Another 5 of its slowest cases hadn't ended. No rate was checked for a precursor of Mo, Ru or Hf, on a native oxide, or for any precursor on a layer.", "In r²SCAN+rVV10, 39 bound states moved by 0.02 eV on average (1% of the binding), and by 0.2 eV at most. The tops of 34 fastest reactions moved by 0.11 eV (11% of the barrier): four were lower by 0.1 to 0.5 eV, and three were higher, the worst by 0.8 and 1.2 eV. Once a slower reaction's top fell by 0.5 eV, which made it the fastest. Both searches share their potentials and their rules for sites, so they can miss the same path.", "Outside the rates, energies are electronic ones, extrapolated to no smearing, with no zero-point, thermal or entropy terms and no spin–orbit coupling. They hold for this slab and coverage, and the slab's size wasn't varied for this case.", "The face is one ideal slab, without steps, defects or impurities other than any that its description names, and it carries one such molecule in each cell.", "These are calculated steps on ideal slabs, and no forecast of whether or where a film grows, even where the methods agree. A rule that we built on such steps called 22 of 50 published cases of selective deposition rightly (44%), where always saying “no selectivity” gets 25."], "binding": {"value": {"quantity": "adsorption energy, which is negative where it binds. With its sign turned it's the barrier to desorption, if none lies in the way of adsorption", "eV": {"r²SCAN+rVV10": -0.35, "HSE06-D3(BJ)": -0.51, "optB88-vdW": -0.45, "rev-vdW-DF2": -0.32}, "agreement": "The slab's 4 methods with dispersion agree on the sign, and span 0.19 eV, or 54% of r²SCAN+rVV10's value."}, "relaxed_poses_above_the_lowest_in_r²SCAN+rVV10_eV": "0.00 (it reacted), 0.20, 0.21, 0.21, 0.25, 0.26. These are the relaxations' own energies, before any search for a lower magnetic state.", "held_by": "no bond or hydrogen bond, going by distances", "shortest_distances_Å": {"its Mo to the face's H": 2.87}, "states": {"the surface alone": {"bonded_neighbours_Å": {"Si60": "H84 1.50, Si51 2.34, Si53 2.34, Si42 2.35", "H84": "Si60 1.50"}, "loewdin_charges_e": {"Si60": 0.14, "H84": -0.05, "mean of all atoms": 0.04}, "gap_eV": {"r²SCAN+rVV10": 2.07, "HSE06-D3(BJ)": 2.5}, "band_edges_from_the_vacuum_eV": {"r²SCAN+rVV10": {"highest_filled": -5.3, "lowest_empty": -3.23}, "HSE06-D3(BJ)": {"highest_filled": -5.52, "lowest_empty": -3.02}}, "dipole_e_Å": 0.0}, "the free molecule": {"bonded_neighbours_Å": {"Mo85": "O87 1.68, O86 1.68, Cl89 2.25, Cl88 2.25"}, "loewdin_charges_e": {"Mo85": 1.56, "mean of all atoms": 0.04}, "homo_lumo_gap_eV": {"r²SCAN+rVV10": 4.18, "HSE06-D3(BJ)": 5.28}}, "the bound molecule": {"bonded_neighbours_Å": {"Si60": "H84 1.50, Si51 2.34, Si53 2.34, Si42 2.35", "H84": "Si60 1.50", "Mo85": "O86 1.67, O87 1.68, Cl89 2.25, Cl88 2.25"}, "loewdin_charges_e": {"Si60": 0.15, "H84": -0.1, "Mo85": 1.55, "mean of all atoms": 0.04}, "gap_eV": {"r²SCAN+rVV10": 0.94, "HSE06-D3(BJ)": 1.43}, "dipole_e_Å": -0.14}}, "vibrations": {"method": "r²SCAN+rVV10, harmonic, with imaginary wavenumbers written as negative", "moving_atoms": "Cl2MoO2", "zero_point_energy_less_the_reactants_eV": 0.01, "wavenumbers_per_cm": [1031, 1000, 452, 433, 346, 243, 208, 173, 116, 54, 52, 32, 25, 22, 12]}, "positions_Å": "Si42 11.53 6.80 12.95; Si51 9.60 4.10 14.89; Si53 13.46 4.10 14.89; Si60 11.53 5.43 14.86; H84 11.53 6.35 16.04; Mo85 11.53 6.93 18.85; O86 11.53 7.36 20.47; O87 11.53 8.38 17.99; Cl88 9.64 5.77 18.44; Cl89 13.42 5.77 18.44"}, "reactions": [{"sort": "addition of the face's Si–H to its oxo ligand", "equation": "Si–H* + MoO₂Cl₂ → Si–(MoO₂Cl₂·H)*", "reacting_bonds": {"where_the_path's_search_began": "at a SiH bonded to three Si, with that group's own hydrogen", "bonds_to_form": ["H82–Mo85", "O87–Si58"], "bonds_to_break": ["Si58–H82"]}, "outcome": "One saddle was found on the path.", "values": [{"quantity": "barrier, from the bound molecule to the highest saddle", "eV": {"r²SCAN+rVV10": 0.82, "HSE06-D3(BJ)": 0.8, "optB88-vdW": 0.82, "rev-vdW-DF2": 0.8}, "agreement": "The slab's 4 methods with dispersion span 0.02 eV, or 2% of r²SCAN+rVV10's value."}, {"quantity": "energy of the highest saddle, from the reactants apart", "eV": {"r²SCAN+rVV10": 0.47, "HSE06-D3(BJ)": 0.3, "optB88-vdW": 0.37, "rev-vdW-DF2": 0.48}, "agreement": "The slab's 4 methods with dispersion agree on the sign, and span 0.18 eV, or 38% of r²SCAN+rVV10's value."}, {"quantity": "reaction energy with all the products on the surface, from the reactants apart", "eV": {"r²SCAN+rVV10": -0.55, "HSE06-D3(BJ)": -0.73, "optB88-vdW": -0.59, "rev-vdW-DF2": -0.46}, "agreement": "The slab's 4 methods with dispersion agree on the sign, and span 0.27 eV, or 49% of r²SCAN+rVV10's value."}], "notes": ["In the potential, 1 of the 37 paths that were found reached the product with no saddle."], "states": [{"state": "the path's start", "is": "a minimum", "energy_eV": -0.3, "lengths_Å": {"H82–Mo85": 2.83, "O87–Si58": 4.27, "Si58–H82": 1.5}, "bonded_neighbours_Å": {"Si58": "H82 1.50, Si40 2.34, Si51 2.34, Si49 2.34", "H82": "Si58 1.50", "Mo85": "O87 1.68, O86 1.68, Cl88 2.25, Cl89 2.25", "O87": "Mo85 1.68"}, "loewdin_charges_e": {"Si58": 0.15, "H82": -0.09, "Mo85": 1.55, "O87": -0.41, "mean of all atoms": 0.04}, "gap_eV": {"r²SCAN+rVV10": 0.69, "HSE06-D3(BJ)": 1.16}, "dipole_e_Å": 0.11}, {"state": "the saddle", "is": "a saddle", "energy_eV": 0.47, "lengths_Å": {"H82–Mo85": 1.87, "O87–Si58": 2.25, "Si58–H82": 1.64}, "angles_deg": {"Si58–H82–Mo85": 115, "H82–Si58–O87": 70}, "imaginary_wavenumber_per_cm": 189, "bonded_neighbours_Å": {"Si58": "H82 1.64, O87 2.25, Si49 2.35, Si51 2.35, Si40 2.39", "H82": "Si58 1.64, Mo85 1.87", "Mo85": "O86 1.68, O87 1.75, H82 1.87, Cl88 2.28, Cl89 2.31", "O87": "Mo85 1.75, Si58 2.25"}, "loewdin_charges_e": {"Si58": 0.33, "H82": -0.11, "Mo85": 1.49, "O87": -0.55, "mean of all atoms": 0.04}, "gap_eV": {"r²SCAN+rVV10": 0.95, "HSE06-D3(BJ)": 1.43}, "dipole_e_Å": -0.36}, {"state": "the path's end", "is": "a minimum", "energy_eV": -0.55, "lengths_Å": {"H82–Mo85": 1.69, "O87–Si58": 1.68, "Si58–H82": 3.04}, "bonded_neighbours_Å": {"Si58": "O87 1.68, Si51 2.35, Si49 2.35, Si40 2.35", "H82": "Mo85 1.69", "Mo85": "O86 1.66, O87 1.87, H82 1.69, Cl89 2.29, Cl88 2.30", "O87": "Si58 1.68, Mo85 1.87"}, "loewdin_charges_e": {"Si58": 0.58, "H82": -0.13, "Mo85": 1.45, "O87": -0.66, "mean of all atoms": 0.04}, "gap_eV": {"r²SCAN+rVV10": 0.74, "HSE06-D3(BJ)": 1.24}, "dipole_e_Å": -0.41}], "vibrations_at_its_top": {"method": "r²SCAN+rVV10, harmonic, with imaginary wavenumbers written as negative", "moving_atoms": "HCl2MoO2Si", "zero_point_energy_less_the_reactants_eV": 0.01, "wavenumbers_per_cm": [1511, 1376, 1005, 850, 706, 411, 393, 384, 351, 320, 286, 229, 180, 150, 113, 95, 72, 39, 34, 23, -164]}, "positions_Å": {"the saddle": "Si40 7.69 6.79 13.00; Si49 5.72 4.03 14.87; Si51 9.65 4.04 14.86; Si58 7.68 5.32 14.89; H82 7.64 5.20 16.52; Mo85 7.75 6.82 17.45; O86 9.33 6.39 17.82; O87 7.62 7.38 15.80; Cl88 7.32 8.66 18.73; Cl89 6.07 5.62 18.49", "the path's end": "Si40 7.68 6.81 12.95; Si49 5.75 4.08 14.88; Si51 9.62 4.08 14.87; Si58 7.69 5.42 14.85; H82 7.08 4.98 17.79; Mo85 7.97 6.40 18.05; O86 9.56 5.92 18.19; O87 7.73 6.41 16.20; Cl88 7.49 8.62 18.35; Cl89 7.13 5.82 20.10"}}, {"sort": "exchange of its Cl with the face's Si–H", "equation": "Si–H* + MoO₂Cl₂ → Si–MoO₂Cl* + HCl", "outcome": "DFT joined no sound path from the reactants to the product. A proposed top converged to a saddle, which wasn't followed down, and is given as an approximate top. The products were searched for apart. The path gave no sound product, so that was searched for apart, with the potential, and relaxed by DFT.", "doubts": ["Some of these results are doubtful; see the notes after them."], "values": [{"quantity": "barrier, from the bound molecule to the approximate top", "eV": {"r²SCAN+rVV10": 1.72, "HSE06-D3(BJ)": 1.62, "optB88-vdW": 1.77, "rev-vdW-DF2": 1.68}, "agreement": "The slab's 4 methods with dispersion span 0.15 eV, or 9% of r²SCAN+rVV10's value."}, {"quantity": "energy of the approximate top, from the reactants apart", "eV": {"r²SCAN+rVV10": 1.37, "HSE06-D3(BJ)": 1.12, "optB88-vdW": 1.32, "rev-vdW-DF2": 1.36}, "agreement": "The slab's 4 methods with dispersion agree on the sign, and span 0.25 eV, or 18% of r²SCAN+rVV10's value."}, {"quantity": "reaction energy with the by-product in the gas, from the reactants apart", "eV": {"r²SCAN+rVV10": 0.8, "HSE06-D3(BJ)": 0.47, "optB88-vdW": 0.74, "rev-vdW-DF2": 0.77}, "agreement": "The slab's 4 methods with dispersion agree on the sign, and span 0.33 eV, or 41% of r²SCAN+rVV10's value."}], "states": [{"state": "the approximate top", "lengths_Å": {"H84–Cl88": 1.49, "Mo85–Si60": 2.78, "Si60–H84": 1.96, "Mo85–Cl88": 2.61}, "bonded_neighbours_Å": {"Si60": "Si53 2.34, Si51 2.35, Si42 2.39, Mo85 2.78", "H84": "Cl88 1.49, Mo85 2.02", "Mo85": "O87 1.68, O86 1.71, H84 2.02, Cl89 2.28, Cl88 2.61, Si60 2.78", "Cl88": "H84 1.49, Mo85 2.61"}, "loewdin_charges_e": {"Si60": -0.05, "H84": 0.13, "Mo85": 1.41, "Cl88": -0.21, "mean of all atoms": 0.04}, "gap_eV": {"r²SCAN+rVV10": 1.36, "HSE06-D3(BJ)": 1.95}, "dipole_e_Å": -0.27}, {"state": "the settled product", "bonded_neighbours_Å": {"Si55": "Si54 2.35, Si50 2.36, Si37 2.36, Mo85 2.54", "Mo85": "O87 1.68, O86 1.69, Cl89 2.26, Si55 2.54"}, "loewdin_charges_e": {"Si55": -0.17, "Mo85": 1.41, "mean of all atoms": 0.04}, "gap_eV": {"r²SCAN+rVV10": 1.22, "HSE06-D3(BJ)": 1.73}, "dipole_e_Å": -0.33}], "notes_on_the_results": {"doubts": ["Its saddle is DFT's version of a proposed path's top, and wasn't joined to the reactants and the product, so a higher one may lie on the way.", "The total spin changes between the path's end and the products apart. The crossing between the spin states wasn't calculated, and may lie higher or slow the step.", "The products apart have unpaired spins, which the path's end lacks, and the stretch on which those unpair wasn't calculated.", "The surface after the step isn't the equation's product, since Mo85–Si55 parted again as it relaxed."]}}, {"sort": "a swap of its Cl for the hydrogen of the face's Si–H", "equation": "Si–H* + MoO₂Cl₂ → Si–Cl* + MoHO₂Cl", "reacting_bonds": {"where_the_path's_search_began": "at a SiH bonded to three Si", "bonds_to_form": ["Si52–Cl88", "Mo85–H76"], "bonds_to_break": ["Si52–H76"], "bonds_free_to_break_or_stay": ["Mo85–Cl88"]}, "outcome": "One saddle was found on the path.", "values": [{"quantity": "barrier, from the bound molecule to the highest saddle", "eV": {"r²SCAN+rVV10": 1.34, "HSE06-D3(BJ)": 1.26, "optB88-vdW": 1.32, "rev-vdW-DF2": 1.27}, "agreement": "The slab's 4 methods with dispersion span 0.08 eV, or 6% of r²SCAN+rVV10's value."}, {"quantity": "energy of the highest saddle, from the reactants apart", "eV": {"r²SCAN+rVV10": 0.99, "HSE06-D3(BJ)": 0.76, "optB88-vdW": 0.87, "rev-vdW-DF2": 0.94}, "agreement": "The slab's 4 methods with dispersion agree on the sign, and span 0.23 eV, or 23% of r²SCAN+rVV10's value."}, {"quantity": "reaction energy with all the products on the surface, from the reactants apart", "eV": {"r²SCAN+rVV10": 0.17, "HSE06-D3(BJ)": -0.12, "optB88-vdW": 0.05, "rev-vdW-DF2": 0.17}, "agreement": "The slab's 4 methods with dispersion disagree on the sign, and span 0.29 eV, or 171% of r²SCAN+rVV10's value."}, {"quantity": "reaction energy with the by-product in the gas, from the reactants apart", "eV": {"r²SCAN+rVV10": 0.56, "HSE06-D3(BJ)": 0.41, "optB88-vdW": 0.5, "rev-vdW-DF2": 0.51}, "agreement": "The slab's 4 methods with dispersion agree on the sign, and span 0.15 eV, or 27% of r²SCAN+rVV10's value."}, {"quantity": "desorption energy of the by-product, which includes the surface's relaxation afterwards, with no barrier searched for", "eV": {"r²SCAN+rVV10": 0.39, "HSE06-D3(BJ)": 0.54, "optB88-vdW": 0.45, "rev-vdW-DF2": 0.34}, "agreement": "The slab's 4 methods with dispersion agree on the sign, and span 0.20 eV, or 51% of r²SCAN+rVV10's value."}], "states": [{"state": "the saddle", "is": "a saddle", "energy_eV": 0.99, "lengths_Å": {"Si52–Cl88": 2.51, "Mo85–H76": 1.85, "Si52–H76": 1.81, "Mo85–Cl88": 2.49}, "angles_deg": {"H76–Si52–Cl88": 66, "Mo85–Cl88–Si52": 83, "Si52–H76–Mo85": 130, "Cl88–Mo85–H76": 66}, "imaginary_wavenumber_per_cm": 122, "bonded_neighbours_Å": {"Si52": "H76 1.81, Si59 2.36, Si57 2.37, Si47 2.38, Cl88 2.51", "H76": "Si52 1.81, Mo85 1.85", "Mo85": "O86 1.68, O87 1.69, H76 1.85, Cl89 2.28, Cl88 2.49", "Cl88": "Mo85 2.49, Si52 2.51"}, "loewdin_charges_e": {"Si52": 0.3, "H76": -0.18, "Mo85": 1.49, "Cl88": -0.29, "mean of all atoms": 0.04}, "gap_eV": {"r²SCAN+rVV10": 1.3, "HSE06-D3(BJ)": 1.78}, "dipole_e_Å": -0.48}, {"state": "the path's end", "is": "a minimum", "energy_eV": 0.17, "lengths_Å": {"Si52–Cl88": 2.1, "Mo85–H76": 1.71, "Si52–H76": 4.36, "Mo85–Cl88": 3.79}, "bonded_neighbours_Å": {"Si52": "Cl88 2.10, Si57 2.34, Si59 2.34, Si47 2.35", "H76": "Mo85 1.71", "Mo85": "O86 1.68, O87 1.68, H76 1.71, Cl89 2.27", "Cl88": "Si52 2.10"}, "loewdin_charges_e": {"Si52": 0.36, "H76": -0.19, "Mo85": 1.48, "Cl88": -0.25, "mean of all atoms": 0.04}, "gap_eV": {"r²SCAN+rVV10": 1.49, "HSE06-D3(BJ)": 2.07}, "dipole_e_Å": -0.49}, {"state": "the surface after the step", "is": "a minimum", "lengths_Å": {"Si52–Cl88": 2.09}, "bonded_neighbours_Å": {"Si52": "Cl88 2.09, Si57 2.34, Si59 2.34, Si47 2.35", "Cl88": "Si52 2.09"}, "loewdin_charges_e": {"Si52": 0.37, "Cl88": -0.25, "mean of all atoms": 0.04}, "gap_eV": {"r²SCAN+rVV10": 2.07, "HSE06-D3(BJ)": 2.51}, "band_edges_from_the_vacuum_eV": {"r²SCAN+rVV10": {"highest_filled": -5.46, "lowest_empty": -3.39}, "HSE06-D3(BJ)": {"highest_filled": -5.7, "lowest_empty": -3.19}}, "dipole_e_Å": -0.12}]}], "other_sorts_that_were_searched": [{"sort": "scission of its Mo–Cl bond", "equation": "MoO₂Cl₂ → MoO₂Cl* + Cl*", "outcome": "The potential ranked it behind those above, so DFT didn't follow it."}], "rates": {"about": "Rates are by transition-state theory, from each named method's energies on r²SCAN+rVV10's structures, with a value for each temperature. The spread is the range of the methods' logarithms. rev-vdW-DF2 and optB88-vdW are close kin, so their agreement shows little. Gases are ideal, with their translation, rigid rotation, symmetry number and spin. Calculated vibrations are r²SCAN+rVV10's harmonic ones, of the whole molecule and of the surface's light atoms that it engages. A small imaginary one counts as real, and any under 50 cm⁻¹ is raised to that. Every site is taken to cover 0.2 nm², to match the calculated one, to ignore its neighbours and to trap each molecule that strikes it while it's empty. Desorption follows from that by detailed balance. “At once” marks a constant over kT/h, about 10¹³ s⁻¹, where this theory fails and no spread is given. A reaction's rate is how fast an unreacted site is converted for good, if that were its only reaction. A product can fall back until its by-product leaves, or until a further step uses it up, which is assumed to take a second. Only the time that a site spends unreacted is counted, so a rate can exceed that step's. The rate includes the wait for a molecule, so it can't exceed the collisions, and methods that all reach that limit may still differ on the barrier. Tunnelling, other conformers and a weakly bound molecule's free gliding are left out, so the spread isn't the whole error. These are single steps on an ideal face, and not rates of growth.", "celsius": [150, 250, 350, 450], "gas_pressure_Pa": 10, "log10_collisions_with_a_site_per_second": [4.3, 4.2, 4.2, 4.1], "the_whole_molecule": {"vibrations": "calculated", "entropy_of_adsorption_J_per_mol_K_at_250_C_and_1_bar": -158, "desorption": {"log10_rate_constant_per_second": {"r²SCAN+rVV10": ["at once", "at once", "at once", "at once"], "rev-vdW-DF2": ["at once", "at once", "at once", "at once"], "optB88-vdW": [12.3, "at once", "at once", "at once"], "HSE06-D3(BJ)": [11.5, 12.5, 13.1, "at once"]}}, "log10_share_of_sites_taken_if_it_did_not_react": {"r²SCAN+rVV10": [-9.1, -9.8, -10.1, -10.4], "rev-vdW-DF2": [-9.5, -10.0, -10.4, -10.6], "optB88-vdW": [-8.0, -8.8, -9.4, -9.7], "HSE06-D3(BJ)": [-7.3, -8.2, -8.9, -9.3], "spread": [2.2, 1.8, 1.5, 1.3]}}, "reactions": [{"equation": "Si–H* + MoO₂Cl₂ → Si–(MoO₂Cl₂·H)*", "note": "By r²SCAN+rVV10 at 150 °C its product mostly falls back, so its rate rests on the assumed further step, and would be higher if that is quicker.", "vibrations": "calculated", "over_its_transition_state_from_the_bound_molecule": {"log10_prefactor_per_second_at_250_C": 11.8, "arrhenius_activation_energy_eV_at_250_C": {"r²SCAN+rVV10": 0.81, "rev-vdW-DF2": 0.79, "optB88-vdW": 0.81, "HSE06-D3(BJ)": 0.79}, "log10_rate_constant_per_second": {"r²SCAN+rVV10": [2.2, 4.0, 5.3, 6.2], "rev-vdW-DF2": [2.4, 4.2, 5.4, 6.3], "optB88-vdW": [2.2, 4.0, 5.3, 6.2], "HSE06-D3(BJ)": [2.4, 4.2, 5.4, 6.3], "spread": [0.2, 0.2, 0.1, 0.1]}}, "log10_reverse_rate_constant_per_second": {"r²SCAN+rVV10": [0.7, 3.0, 4.6, 5.7], "rev-vdW-DF2": [1.7, 3.8, 5.2, 6.3], "optB88-vdW": [1.3, 3.5, 5.0, 6.1], "HSE06-D3(BJ)": [0.6, 2.9, 4.5, 5.6], "spread": [1.1, 0.9, 0.7, 0.7]}, "log10_rate_of_first_reaching_its_product_per_site_per_second": {"r²SCAN+rVV10": [-7.0, -5.7, -4.9, -4.2], "rev-vdW-DF2": [-7.0, -5.8, -4.9, -4.3], "optB88-vdW": [-5.8, -4.8, -4.1, -3.6], "HSE06-D3(BJ)": [-4.9, -4.1, -3.5, -3.0], "spread": [2.1, 1.7, 1.4, 1.3]}, "log10_rate_per_site_per_second_if_it_were_the_only_reaction": {"r²SCAN+rVV10": [-7.8, -8.8, -9.4, -9.9], "rev-vdW-DF2": [-8.7, -9.6, -10.2, -10.6], "optB88-vdW": [-7.2, -8.3, -9.1, -9.6], "HSE06-D3(BJ)": [-5.6, -7.0, -8.0, -8.7], "spread": [3.1, 2.6, 2.2, 1.9]}}, {"equation": "Si–H* + MoO₂Cl₂ → Si–MoO₂Cl* + HCl", "note": "An approximate top stands in for its transition state, so its rate is rough.", "vibrations": "calculated", "over_its_transition_state_from_the_bound_molecule": {"log10_prefactor_per_second_at_250_C": 12.4, "log10_rate_constant_per_second": {"r²SCAN+rVV10": [-7.3, -3.5, -1.0, 0.9], "rev-vdW-DF2": [-6.8, -3.1, -0.6, 1.2], "optB88-vdW": [-7.9, -4.0, -1.4, 0.6], "HSE06-D3(BJ)": [-6.1, -2.6, -0.2, 1.6], "spread": [1.8, 1.4, 1.2, 1.0]}}, "log10_rate_per_site_per_second_if_it_were_the_only_reaction": {"r²SCAN+rVV10": [-16.4, -13.3, -11.1, -9.5], "rev-vdW-DF2": [-16.3, -13.1, -11.0, -9.4], "optB88-vdW": [-15.9, -12.8, -10.7, -9.2], "HSE06-D3(BJ)": [-13.4, -10.8, -9.1, -7.7], "spread": [3.0, 2.5, 2.0, 1.8]}}, {"equation": "Si–H* + MoO₂Cl₂ → Si–Cl* + MoHO₂Cl", "vibrations": "calculated", "over_its_transition_state_from_the_bound_molecule": {"log10_prefactor_per_second_at_250_C": 11.9, "arrhenius_activation_energy_eV_at_250_C": {"r²SCAN+rVV10": 1.31, "rev-vdW-DF2": 1.23, "optB88-vdW": 1.29, "HSE06-D3(BJ)": 1.23}, "log10_rate_constant_per_second": {"r²SCAN+rVV10": [-3.7, -0.7, 1.3, 2.8], "rev-vdW-DF2": [-2.8, 0.0, 1.9, 3.3], "optB88-vdW": [-3.4, -0.5, 1.5, 2.9], "HSE06-D3(BJ)": [-2.8, 0.0, 1.9, 3.3], "spread": [0.9, 0.7, 0.6, 0.5]}}, "log10_reverse_rate_constant_per_second": {"r²SCAN+rVV10": [2.2, 4.0, 5.3, 6.2], "rev-vdW-DF2": [2.7, 4.5, 5.6, 6.5], "optB88-vdW": [2.1, 3.9, 5.2, 6.1], "HSE06-D3(BJ)": [1.5, 3.4, 4.8, 5.7], "spread": [1.2, 1.1, 0.8, 0.8]}, "desorption_of_its_by_product": {"log10_rate_constant_per_second": {"r²SCAN+rVV10": ["at once", "at once", "at once", "at once"], "rev-vdW-DF2": ["at once", "at once", "at once", "at once"], "optB88-vdW": [12.4, "at once", "at once", "at once"], "HSE06-D3(BJ)": [11.4, 12.4, 13.1, "at once"]}}, "log10_chance_that_a_colliding_molecule_reacts_before_it_leaves": {"r²SCAN+rVV10": [-17.1, -14.7, -13.0, -11.8], "rev-vdW-DF2": [-16.5, -14.2, -12.6, -11.4], "optB88-vdW": [-15.7, -13.5, -12.0, -10.9], "HSE06-D3(BJ)": [-14.3, -12.4, -11.1, -10.1], "spread": [2.8, 2.3, 1.9, 1.7]}, "log10_rate_per_site_per_second_if_it_were_the_only_reaction": {"r²SCAN+rVV10": [-12.8, -10.4, -8.8, -7.6], "rev-vdW-DF2": [-12.2, -10.0, -8.4, -7.3], "optB88-vdW": [-11.4, -9.3, -7.9, -6.8], "HSE06-D3(BJ)": [-10.1, -8.2, -6.9, -6.0], "spread": [2.7, 2.2, 1.9, 1.6]}}]}, "run_times": ["placing of the adsorbate's starts, by geometry alone: 2 s on 4 vCPUs (AMD EPYC).", "relaxations with a learned potential, and not DFT, 2 runs (89 atoms): 2 to 18 s each on one shared H100.", "anneals by molecular dynamics, and relaxations with a learned potential, and not DFT, 3 runs (84 to 89 atoms): 12 to 61 s each on one shared H100.", "search for poses with the learned potential PET-MAD-S 1.6.0 and D3 (89 atoms): 874 s on 16 vCPUs (Intel Xeon).", "r²SCAN+rVV10 relaxation, with the learned potential PET-MAD choosing the steps, 17 runs (84 to 89 atoms): 39 to 677 s each on 16 vCPUs (AMD EPYC, Intel Xeon).", "r²SCAN+rVV10 single point, with a search for lower electronic states, 21 runs (84 to 89 atoms): 56 to 345 s each on 16 vCPUs (AMD EPYC, Intel Xeon).", "r²SCAN+rVV10 relaxation of a molecule in the DFT code, with the learned potential PET-MAD choosing the steps, 3 runs (2 to 5 atoms): 16 to 35 s each on 8 vCPUs (AMD EPYC).", "r²SCAN+rVV10 single point of a molecule in the DFT code, with a search for lower electronic states, 3 runs (2 to 5 atoms): 28 to 50 s each on 8 vCPUs (AMD EPYC, Intel Xeon).", "search for the step's paths with the learned potential PET-MAD and D3(BJ), 4 runs (89 atoms): 1,407 to 2,140 s each on 16 vCPUs (AMD EPYC, Intel Xeon).", "first guesses at the step's saddles with the learned potential PET-MAD and D3(BJ), 4 runs (89 atoms): 179 to 399 s each on 16 vCPUs (AMD EPYC, Intel Xeon).", "searches for saddles and their ends with a learned potential, and not DFT, 12 runs (89 atoms): 12 to 103 s each on one shared H100.", "turning groups about their bonds, with no energies, 4 runs: 3 to 4 s each on 4 vCPUs (AMD EPYC).", "checks of the proposed structures with the learned potential PET-MAD and D3(BJ), 4 runs (89 atoms): 76 to 226 s each on 8 vCPUs (AMD EPYC).", "r²SCAN+rVV10 search for saddles and their ends in the DFT code, with the learned potential PET-MAD choosing the steps, 3 runs (89 atoms): 1,024 to 2,061 s each on 32 vCPUs (AMD EPYC, Intel Xeon).", "rev-vdW-DF2 single point of a molecule in the DFT code, with a search for lower electronic states, 3 runs (2 to 5 atoms): 16 to 31 s each on 8 vCPUs (AMD EPYC).", "optB88-vdW single point of a molecule in the DFT code, with a search for lower electronic states, 3 runs (2 to 5 atoms): 15 to 33 s each on 8 vCPUs (AMD EPYC).", "HSE06-D3(BJ) single point of a molecule in the DFT code, with a search for lower electronic states, 3 runs (2 to 5 atoms): 17 to 41 s each on 8 vCPUs (AMD EPYC).", "rev-vdW-DF2 single point, with a search for lower electronic states, 5 runs (84 to 89 atoms): 69 to 292 s each on 16 vCPUs (AMD EPYC, Intel Xeon).", "optB88-vdW single point, with a search for lower electronic states, 5 runs (84 to 89 atoms): 119 to 195 s each on 16 vCPUs (Intel Xeon).", "HSE06-D3(BJ) single point, with a search for lower electronic states, 5 runs (84 to 89 atoms): 350 to 1,068 s each on 16 vCPUs (AMD EPYC, Intel Xeon).", "rev-vdW-DF2 single points on 3 structures in the DFT code, with a search for lower electronic states (89 atoms): 253 s on 16 vCPUs (AMD EPYC).", "optB88-vdW single points on 3 structures in the DFT code, with a search for lower electronic states (89 atoms): 242 s on 16 vCPUs (AMD EPYC).", "HSE06-D3(BJ) single points on 3 structures in the DFT code, with a search for lower electronic states (89 atoms): 882 s on 16 vCPUs (AMD EPYC).", "rev-vdW-DF2 single points on 4 structures in the DFT code, with a search for lower electronic states (89 atoms): 201 s on 16 vCPUs (AMD EPYC).", "optB88-vdW single points on 4 structures in the DFT code, with a search for lower electronic states (89 atoms): 240 s on 16 vCPUs (AMD EPYC).", "HSE06-D3(BJ) single points on 4 structures in the DFT code, with a search for lower electronic states (89 atoms): 2,319 s on 16 vCPUs (Intel Xeon).", "search for the lowest product with the learned potential PET-MAD and D3(BJ) (89 atoms): 281 s on 16 vCPUs (AMD EPYC).", "ωB97M-V single point, with a search for lower electronic states, 2 runs (87 to 89 atoms): 1,625 to 4,905 s each on 16 vCPUs (AMD EPYC, Intel Xeon).", "rev-vdW-DF2 single points on 2 structures in the DFT code, with a search for lower electronic states (89 atoms): 273 s on 16 vCPUs (Intel Xeon).", "optB88-vdW single points on 2 structures in the DFT code, with a search for lower electronic states (89 atoms): 527 s on 16 vCPUs (Intel Xeon).", "HSE06-D3(BJ) single points on 2 structures in the DFT code, with a search for lower electronic states (89 atoms): 1,972 s on 16 vCPUs (Intel Xeon).", "r²SCAN+rVV10 force constants by finite differences in the DFT code, 12 runs (84 to 89 atoms): 135 to 1,908 s each on 16 vCPUs (AMD EPYC, Intel Xeon).", "r²SCAN+rVV10 force constants by finite differences in the DFT code, 3 runs (2 to 5 atoms): 85 to 160 s each on 8 vCPUs (AMD EPYC, Intel Xeon)."]}